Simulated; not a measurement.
{"subject": "Diffusion of one Al adatom on monolayer h-BN under 1.5% of biaxial tension", "series": ["Adatoms on monolayer h-BN under 1.5% of biaxial tension, in which the adatom changes", "Al adatoms on monolayer h-BN, under strain, in which the biaxial strain changes"], "substrate": "The cell has B₂₅N₂₅ and one adatom, in 12.68 × 12.68 Å at 60°, and is 15.5 Å high. The sheet is free-standing, with no atom held, and its unstrained r²SCAN+rVV10 lattice constant is 2.499 Å. The clean slab was relaxed in each semilocal method, also from one random shake, which found nothing lower by over 0.02 eV.", "method": {"r²SCAN+rVV10": "Plane-wave PAW in the DFT code, with a cutoff of 510 eV (the middle of a smooth one), 2 × 2 k-points centred on Γ, Gaussian smearing of 0.01 eV extrapolated to zero, and a dipole correction. Spin is collinear, with a free moment. Each site and saddle is converged to 0.03 eV/Å on DFT's own forces, and each saddle's DFT curvature along its path is negative or nearly zero, unless a doubt says otherwise. Forces had an SCF tolerance of 1e-6 eV an atom, which is looser than the default. Each energy had the default, and the program's search for lower electronic states.", "rev-vdW-DF2": "Converged in the same way at its own lattice constant (+0.4%), with a cutoff of 510 eV. Its points began at r²SCAN+rVV10's, and it had no search of its own for other sites or paths.", "PBEsol": "Converged in the same way at its own lattice constant (+0.2%), with a cutoff of 510 eV. Its points began at r²SCAN+rVV10's, and it had no search of its own for other sites or paths.", "HSE06+D3(BJ)": "Single points on r²SCAN+rVV10's structures, at 510 eV, with the search for lower electronic states. D3 has its published weights, under which its coefficients can jump along a path, so the barriers are HSE06's without it. Only each route's highest saddle was repeated.", "search": "The learned potential PET-MAD-S v1.6.0, corrected to this case's 31 r²SCAN+rVV10 points, proposed the structures. From 6 unlike places it found 1 site and traced 2 paths between sites. Exchange with the surface's atoms isn't covered. Every energy here is DFT's, but which sites a saddle joins, and the stability of each point in other directions, rest on that corrected potential.", "left_out": "The energies have no zero-point or thermal part, and no spin–orbit coupling. The cell is neutral, and the surface has no defects but those named."}, "known_errors": ["Against 87 measured barriers on flat faces, mostly of metals, r²SCAN+rVV10's median error is 26% (0.08 eV), more often too high than too low, which misses our mark of 20%. Between cases that share an adatom or a substrate and differ by over 0.1 eV, it has the right order in 169 of 186 pairs, with a mean error of 47% of the mean difference. The measurements have errors too, and those of different laboratories sometimes differ severalfold. Only 9 of them aren't on metals (Ge(001), Si(001), TiO2(110), graphene), and there the median error is 31% (0.09 eV), or 26% in PBEsol.", "Against 26 measured adsorption energies of metal atoms, nearly all on metals, r²SCAN+rVV10's median error is 26% (0.53 eV; always guessing the measured median gives 15%), and it binds too strongly in 21. That misses our mark of 10%.", "A harder search from other starts, begun on another potential, was made for 10 random cases of this sort. It changed 1 of 8 barriers by over 0.03 eV (+0.03 eV), and 1 more had a value in only one of the searches. Rearranged structures are only met by chance, and it met one over 0.1 eV below the usual search's lowest in none of those cases. In one its lowest site was 0.4 eV (15%) higher.", "In 5 random cases on sheets, a wider cell changed barriers by a mean of 0.01 eV (2% of their mean size) and at most 0.02 eV, and adsorption energies by a mean of 0.03 eV (1% of their mean size) and at most 0.08 eV. In 1 case the larger cell gave no barrier."], "meanings": "An adsorption energy is from the clean slab and the free atom, and is negative where the atom binds. A barrier for hopping is the highest saddle on the lowest route that was found from the adatom's lowest site to a copy of it, less that site's energy. A structure counts as rearranged, and not as a site, if an atom of the slab has left its place, or if the adatom lies over 2 Å below where it would touch the slab from above (by covalent radii).", "energies_eV": {"barrier for hopping, in the easiest direction": {"r²SCAN+rVV10": 0.042, "rev-vdW-DF2": 0.045, "PBEsol": 0.068, "HSE06": 0.015}, "adsorption energy": {"r²SCAN+rVV10": -0.315, "rev-vdW-DF2": -0.347, "PBEsol": -0.408, "HSE06+D3(BJ)": -0.425}}, "agreement_between_methods": ["The barrier for hopping spans 0.053 eV among these 4 methods, or 125% of their mean size.", "The adsorption energy spans 0.110 eV among these 4 methods, or 29% of their mean size.", "They agree on the sign of each energy that more than one of them gives."], "rates_per_second": {"about": "At 25, 100, 250 and 400 °C, for crossing one copy of that saddle from the site that its barrier counts from, by transition-state theory with no tunnelling or recrossing. Every method takes r²SCAN+rVV10's prefactors, which treat the adatom alone, on a held slab, as a quantum harmonic oscillator. The prefactors haven't been checked against measurements, and an error of 0.1 eV in a barrier changes a rate 49-fold at 25 °C and 5.6-fold at 400 °C.", "hopping, in the easiest direction": {"prefactor": "2.7e12, 2.7e12, 2.7e12, 2.7e12 (from vibrations of 1.9, 2.2 and 2.8 THz at the site, and 1.9 and 2.3 THz across the saddle)", "note": "The barrier is under 3 kT from 25 °C in r²SCAN+rVV10, rev-vdW-DF2, PBEsol and HSE06. The motion is then no longer by separate hops, and the rate is only a scale.", "r²SCAN+rVV10": "5.4e11, 7.4e11, 1.1e12, 1.3e12", "rev-vdW-DF2": "4.8e11, 6.8e11, 1.0e12, 1.3e12", "PBEsol": "1.9e11, 3.3e11, 6.0e11, 8.5e11", "HSE06": "1.5e12, 1.7e12, 2.0e12, 2.1e12", "fastest_over_slowest": "7.9, 5.2, 3.2, 2.5"}}, "routes_in_r²SCAN+rVV10": {"barrier for hopping, in the easiest direction": "Routes of this height span the whole plane. On the corrected potential one of them has 2 moves, of 1.8 and 0.7 Å, and advances by (-2.5, 0.0) Å."}, "sites_and_saddles_in_r²SCAN+rVV10": {"lowest site": {"place": "0.4 Å from the site above N", "nearest_neighbours_A": "1 N at 2.52, 1 B at 2.83, 1 B at 2.85, 1 B at 3.18", "height_over_the_clean_slab's_outermost_atom_A": 2.58, "most_displaced_atom_of_the_slab": "N, by 0.10 Å", "adatom's_Bader_charge_e": 0.19, "adatom's_Hirshfeld_moment_muB": 0.66, "cell's_moment_muB": 1.0, "highest_filled_and_lowest_empty_level_at_the_sampled_k_points_from_the_vacuum_eV": {"r²SCAN+rVV10": [-3.25, -2.47], "HSE06+D3(BJ)": [-3.38, -2.22]}, "atoms_around_the_adatom_A": "Al 0.00 0.00 0.00; N -0.37 -0.20 -2.48; B 0.92 -0.95 -2.51; B -0.37 1.28 -2.52; B -1.65 -0.94 -2.55; N 2.18 -0.20 -2.57; N 0.90 2.00 -2.56; B 2.17 1.27 -2.57; N 0.90 -2.40 -2.60; N -1.64 2.01 -2.60; N -1.63 -2.39 -2.57; N -2.90 -0.20 -2.57; B -0.36 -3.13 -2.59; B -2.90 1.27 -2.59"}, "saddle of the hop": {"energy_over_the_lowest_site_eV": 0.042, "place": "0.7 Å from a hexagon's centre", "nearest_neighbours_A": "1 B at 2.99, 1 N at 3.12, 1 N at 3.13, 1 B at 3.45, 1 B at 3.46", "height_over_the_clean_slab's_outermost_atom_A": 2.89, "most_displaced_atom_of_the_slab": "N, by 0.05 Å", "adatom's_Bader_charge_e": 0.07, "adatom's_Hirshfeld_moment_muB": 0.81, "cell's_moment_muB": 1.0, "highest_filled_and_lowest_empty_level_at_the_sampled_k_points_from_the_vacuum_eV": {"r²SCAN+rVV10": [-3.2, -2.36], "HSE06+D3(BJ)": [-3.34, -2.12]}, "adatom's_rough_share_of_the_motion_along_the_path": 0.95, "atoms_around_the_adatom_A": "Al 0.00 0.00 0.00; B -0.70 0.41 -2.88; N -0.69 -1.06 -2.86; N 0.58 1.13 -2.86; B 0.59 -1.80 -2.89; B 1.86 0.40 -2.89; N 1.85 -1.07 -2.93; N -1.96 1.14 -2.93; B -1.96 -1.80 -2.87; B 0.58 2.60 -2.87"}}, "clean_surface": {"band_edges_on_a_Γ_centred_3x3_mesh_from_the_vacuum_eV": {"r²SCAN+rVV10": [-6.1, -0.86], "HSE06+D3(BJ)": [-6.63, -0.92]}, "the_same_at_the_k_points_of_the_adatom's_runs,_which_can_miss_the_edges": {"r²SCAN+rVV10": [-6.28, -0.86], "HSE06+D3(BJ)": [-6.82, -0.92]}}, "free_atom": {"moment_muB": {"r²SCAN+rVV10": 1.0, "rev-vdW-DF2": 1.0, "PBEsol": 1.0, "HSE06+D3(BJ)": 1.0}}, "run_times": ["r²SCAN+rVV10 scan of a sheet's lattice constant in the DFT code (2 atoms): 7 s on 8 vCPUs (AMD EPYC).", "r²SCAN+rVV10 relaxation of a clean slab (50 atoms): 41 s on 16 vCPUs (AMD EPYC).", "search for sites and paths on the learned potential PET-MAD-S v1.6.0 (51 atoms): 69 s on 8 vCPUs (AMD EPYC).", "r²SCAN+rVV10 single points that steer the search in the DFT code, 5 runs (51 atoms): 13 to 52 s each on one H100.", "search for sites and paths on the learned potential PET-MAD-S v1.6.0, corrected to the DFT points so far, 4 runs (51 atoms): 70 to 164 s each on 8 vCPUs (AMD EPYC, Intel Xeon).", "r²SCAN+rVV10 points that settle a minimum, and its search for lower states, in the DFT code (51 atoms): 77 s on one H100.", "r²SCAN+rVV10 points that settle a saddle, and its search for lower states, in the DFT code, 2 runs (51 atoms): 41 to 44 s each on one H100.", "r²SCAN+rVV10 single point of a clean slab, with the search for lower states, in the DFT code (50 atoms): 85 s on 16 vCPUs (Intel Xeon).", "r²SCAN+rVV10 states of a free atom in the DFT code (1 atoms): 249 s on 8 vCPUs (AMD EPYC).", "r²SCAN+rVV10 single point of a clean slab, for its band edges, in the DFT code (50 atoms): 13 s on one H100.", "r²SCAN+rVV10 single points for the adatom's vibrations in the DFT code, 2 runs (51 atoms): 18 to 34 s each on one H100.", "rev-vdW-DF2 scan of a sheet's lattice constant in the DFT code (2 atoms): 8 s on 8 vCPUs (AMD EPYC).", "rev-vdW-DF2 relaxation of a clean slab, 2 runs (50 atoms): 16 to 57 s each on 16 vCPUs (AMD EPYC 9755, Intel Xeon 6975P-C).", "rev-vdW-DF2 single point of a clean slab, with the search for lower states, in the DFT code (50 atoms): 41 s on 16 vCPUs (Intel Xeon).", "rev-vdW-DF2 states of a free atom in the DFT code (1 atoms): 164 s on 8 vCPUs (AMD EPYC).", "rev-vdW-DF2 points that settle a minimum, and its search for lower states, in the DFT code (51 atoms): 40 s on one H100.", "rev-vdW-DF2 points that settle a saddle, and its search for lower states, in the DFT code, 2 runs (51 atoms): 41 to 82 s each on one H100.", "PBEsol scan of a sheet's lattice constant in the DFT code (2 atoms): 7 s on 8 vCPUs (AMD EPYC).", "PBEsol relaxation of a clean slab, 2 runs (50 atoms): 7 to 58 s each on 16 vCPUs (AMD EPYC 9755).", "PBEsol single point of a clean slab, with the search for lower states, in the DFT code (50 atoms): 41 s on 16 vCPUs (Intel Xeon).", "PBEsol states of a free atom in the DFT code (1 atoms): 78 s on 8 vCPUs (AMD EPYC).", "PBEsol points that settle a minimum, and its search for lower states, in the DFT code (51 atoms): 36 s on one H100.", "PBEsol points that settle a saddle, and its search for lower states, in the DFT code, 2 runs (51 atoms): 47 to 61 s each on one H100.", "HSE06+D3(BJ) single point of a clean slab, with the search for lower states, in the DFT code (50 atoms): 25 s on one H100.", "HSE06+D3(BJ) states of a free atom in the DFT code (1 atoms): 80 s on 8 vCPUs (AMD EPYC).", "HSE06+D3(BJ) single point of a clean slab, for its band edges, in the DFT code (50 atoms): 9 s on one H100.", "HSE06+D3(BJ) single points, with the search for lower states, in the DFT code (51 atoms): 44 s on one H100."]}